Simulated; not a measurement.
{"material": "In₀.₁₂₅Al₀.₈₇₅P₀.₈₁₂₅Sb₀.₁₈₇₅/Ge on GaAs(110)", "family": "junctions between semiconductors of different families", "design": {"substrate": "GaAs", "face": "110", "first": "In0.125Al0.875P0.8125Sb0.1875", "second": "Ge"}, "junction": "In₀.₁₂₅Al₀.₈₇₅P₀.₈₁₂₅Sb₀.₁₈₇₅/Ge on GaAs(110)", "substrate": "GaAs", "face": "110", "method": "VASP. Each layer is strained to the substrate's lattice and relaxed in r²SCAN+rVV10. Its band edges are HSE06's, plus the shift that spin–orbit coupling gives the valence edge in r²SCAN. A superlattice of the two, relaxed in r²SCAN, lines them up. An alloy's conduction edge is the centre of its lowest unfolded valley. Its valence edge comes from the centre of its cell's three top levels, split again by the standard three-band formula, with its parents' calculated splitting under this strain and the cell's own strength of spin–orbit coupling.", "check_against_measurements": {"summary": "Against 14 measured junctions between families, the barrier for holes missed by 0.38 eV on average and by up to 0.75. Ten have germanium or its tin alloy as one side, six of them from one laboratory, and all ten steps came out too large in size. Only two join a III–V to a II–VI, and both came out about 0.2 eV too small. The other two, with silicon and copper chloride, came out 0.6 eV too small, and silicon-rich layers were left out of these rules after that was seen. Ten were measured on (001), where the offset depends on the interface's make-up, and all were calculated on (110). Barriers for electrons missed by 0.34 on average, their changes were no better than predicting none, and the gaps weren't scored.", "properties": {"barrier for holes": {"bar": "missed, with values 0.38 eV off on average against a bar of 0.34, though its error in a change is 0.17 where predicting no change has 0.49", "least_change_taken_as_resolved": "0.65 eV"}}, "failed": {"barrier for electrons": "an error in a change of 0.34 eV, against a bar of 0.17 and 0.33 for predicting no change"}}, "limits": "The atoms are at rest and the interfaces abrupt. Each layer is taken as coherent and uniform, whether or not it could be grown so. This method's gaps are mostly too small, by up to about 0.3 eV in cubic III–V compounds, 0.5 in cubic II–VI ones and 0.9 in ZnO, so it can close a narrow gap that is really open. Real interfaces between families mix and dope each other, which is left out. Against the centre of the top levels in cells of 256 atoms, in r²SCAN without spin–orbit coupling, an alloy's valence edge was mostly within 0.04 eV, but up to 0.12 too low in alloys of very unlike anions, whose highest, partly localised level lay up to 0.18 above it. The small cell also mixes the valleys, so the conduction edge can lie 0.3 eV above the cell's lowest level, and is then uncertain by about 0.1.", "definition": "A barrier is the step in energy that a carrier meets in passing from the first layer into the second, as the mean of the superlattice's two interfaces. For electrons it is the second layer's conduction edge less the first's, and for holes the first layer's valence edge less the second's.", "barriers_eV": {"HSE06": {"electrons": 0.066, "holes": -1.098}, "HSE06 with spin–orbit coupling": {"electrons": 0.066, "holes": -1.098}}, "alignment_as_calculated": "of type II, with electrons in the first layer and holes in the second, whose edges lie 0.64 eV apart (within the method's error of touching), though its smaller barrier is near enough to zero for the method's error to change the type", "first_layer": {"material": "In0.125Al0.875P0.8125Sb0.1875", "cell": "one special quasirandom structure of 32 atoms", "unstrained_a_by_Vegards_law_A": 5.646, "mean_strain_in_plane_percent": 0.09, "strain_along_growth_axis_percent": -0.29, "mean_tensile_stress_in_plane_GPa": 0.3, "mean_bond_lengths_A": {"Al–P": 2.391, "Al–Sb": 2.598, "In–P": 2.535, "In–Sb": 2.711}, "band_gap_eV": {"HSE06": 1.838, "HSE06 with spin–orbit coupling": 1.743}, "HSE06_valleys_above_conduction_edge_eV": {"X": [0.03, 0.0, 0.0], "Δ": [0.15, 0.14, 0.12], "L": [0.85, 0.85, 0.95, 0.92], "Γ": [1.07]}, "splitting_of_top_two_valence_bands_from_its_parents_under_this_strain_eV": 0.007, "small_cells_own_highest_level_above_the_valence_edge_eV": 0.108, "structure_before_relaxing": {"cell_A": [[7.992, 0.0, 0.0], [0.0, 11.302, 0.0], [0.0, 0.0, 7.98]], "symbols": ["In", "Sb", "Al", "P", "Al", "P", "In", "P", "Al", "Sb", "Al", "P", "Al", "P", "Al", "P", "Al", "P", "Al", "P", "Al", "P", "Al", "Sb", "Al", "P", "Al", "P", "Al", "P", "Al", "P"], "positions_A": [[0.0, 0.0, 0.998], [0.0, 1.413, 2.993], [1.998, 2.826, 2.993], [1.998, 4.238, 0.998], [0.0, 0.0, 4.988], [0.0, 1.413, 6.983], [1.998, 2.826, 6.983], [1.998, 4.238, 4.988], [0.0, 5.651, 0.998], [0.0, 7.064, 2.993], [1.998, 8.476, 2.993], [1.998, 9.889, 0.998], [0.0, 5.651, 4.988], [0.0, 7.064, 6.983], [1.998, 8.476, 6.983], [1.998, 9.889, 4.988], [3.996, 0.0, 0.998], [3.996, 1.413, 2.993], [5.994, 2.826, 2.993], [5.994, 4.238, 0.998], [3.996, 0.0, 4.988], [3.996, 1.413, 6.983], [5.994, 2.826, 6.983], [5.994, 4.238, 4.988], [3.996, 5.651, 0.998], [3.996, 7.064, 2.993], [5.994, 8.476, 2.993], [5.994, 9.889, 0.998], [3.996, 5.651, 4.988], [3.996, 7.064, 6.983], [5.994, 8.476, 6.983], [5.994, 9.889, 4.988]]}, "structure_after_relaxing": {"cell_A": [[7.992, 0.0, 0.0], [0.0, 11.302, 0.0], [0.0, 0.0, 7.961]], "symbols": ["In", "Sb", "Al", "P", "Al", "P", "In", "P", "Al", "Sb", "Al", "P", "Al", "P", "Al", "P", "Al", "P", "Al", "P", "Al", "P", "Al", "Sb", "Al", "P", "Al", "P", "Al", "P", "Al", "P"], "positions_A": [[0.004, -0.186, 0.918], [0.025, 1.476, 3.061], [2.157, 2.971, 2.98], [2.043, 4.332, 1.031], [-0.02, -0.146, 5.09], [-0.074, 1.359, 6.901], [2.037, 2.801, 6.954], [2.07, 4.343, 4.925], [-0.012, 5.565, 0.879], [0.002, 7.131, 2.962], [2.147, 8.598, 2.99], [2.151, 9.807, 0.96], [0.141, 5.687, 5.108], [0.024, 7.11, 7.003], [2.043, 8.459, 6.98], [2.043, 9.893, 5.028], [3.991, -0.029, 0.984], [3.962, 1.375, 2.96], [5.826, 2.843, 2.831], [5.941, 4.246, 0.922], [4.008, 0.001, 4.993], [4.068, 1.288, 6.99], [5.96, 2.686, 7.073], [5.954, 4.259, 5.007], [3.999, 5.707, 0.97], [3.978, 7.098, 2.969], [5.831, 8.564, 3.008], [5.843, 9.781, 0.97], [3.892, 5.826, 4.983], [3.975, 7.087, 6.976], [5.95, 8.427, 6.959], [5.94, 9.866, 5.017]]}}, "second_layer": {"material": "Ge", "cell": "four atoms", "unstrained_a_by_Vegards_law_A": 5.65, "mean_strain_in_plane_percent": 0.02, "strain_along_growth_axis_percent": 0.04, "mean_tensile_stress_in_plane_GPa": -0.0, "mean_bond_lengths_A": {"Ge–Ge": 2.447}, "band_gap_eV": {"HSE06": 0.806, "HSE06 with spin–orbit coupling": 0.711}, "HSE06_valleys_above_conduction_edge_eV": {"L": [0.0, 0.0, -0.0, -0.0], "Γ": [0.08], "Δ": [0.24, 0.24, 0.24], "X": [0.44, 0.44, 0.44]}, "r2SCAN_splitting_of_top_two_valence_bands_eV": 0.002, "structure_before_relaxing": {"cell_A": [[3.996, 0.0, 0.0], [0.0, 5.651, 0.0], [0.0, 0.0, 3.995]], "symbols": ["Ge", "Ge", "Ge", "Ge"], "positions_A": [[0.0, 0.0, 0.999], [0.0, 1.413, 2.996], [1.998, 2.826, 2.996], [1.998, 4.238, 0.999]]}, "structure_after_relaxing": {"cell_A": [[3.996, 0.0, 0.0], [0.0, 5.651, 0.0], [0.0, 0.0, 3.997]], "symbols": ["Ge", "Ge", "Ge", "Ge"], "positions_A": [[0.0, 0.0, 0.999], [-0.0, 1.413, 2.998], [1.998, 2.826, 2.998], [1.998, 4.238, 0.999]]}}, "superlattice_before_relaxing": {"cell_A": [[7.992, 0.0, 0.0], [0.0, 11.302, 0.0], [0.0, 0.0, 31.91]], "symbols": ["In", "Sb", "Al", "P", "Al", "P", "In", "P", "Al", "Sb", "Al", "P", "Al", "P", "Al", "P", "Al", "P", "Al", "P", "Al", "P", "Al", "Sb", "Al", "P", "Al", "P", "Al", "P", "Al", "P", "In", "Sb", "Al", "P", "Al", "P", "In", "P", "Al", "Sb", "Al", "P", "Al", "P", "Al", "P", "Al", "P", "Al", "P", "Al", "P", "Al", "Sb", "Al", "P", "Al", "P", "Al", "P", "Al", "P", "Ge", "Ge", "Ge", "Ge", "Ge", "Ge", "Ge", "Ge", "Ge", "Ge", "Ge", "Ge", "Ge", "Ge", "Ge", "Ge", "Ge", "Ge", "Ge", "Ge", "Ge", "Ge", "Ge", "Ge", "Ge", "Ge", "Ge", "Ge", "Ge", "Ge", "Ge", "Ge", "Ge", "Ge", "Ge", "Ge", "Ge", "Ge", "Ge", "Ge", "Ge", "Ge", "Ge", "Ge", "Ge", "Ge", "Ge", "Ge", "Ge", "Ge", "Ge", "Ge", "Ge", "Ge", "Ge", "Ge", "Ge", "Ge", "Ge", "Ge", "Ge", "Ge", "Ge", "Ge"], "positions_A": [[0.004, 11.116, 0.918], [0.025, 1.476, 3.061], [2.157, 2.971, 2.98], [2.043, 4.332, 1.031], [7.972, 11.156, 5.09], [7.918, 1.359, 6.901], [2.037, 2.801, 6.954], [2.07, 4.343, 4.925], [7.98, 5.565, 0.879], [0.002, 7.131, 2.962], [2.147, 8.598, 2.99], [2.151, 9.807, 0.96], [0.141, 5.687, 5.108], [0.024, 7.11, 7.003], [2.043, 8.459, 6.98], [2.043, 9.893, 5.028], [3.991, 11.273, 0.984], [3.962, 1.375, 2.96], [5.826, 2.843, 2.831], [5.941, 4.246, 0.922], [4.008, 0.001, 4.993], [4.068, 1.288, 6.99], [5.96, 2.686, 7.073], [5.954, 4.259, 5.007], [3.999, 5.707, 0.97], [3.978, 7.098, 2.969], [5.831, 8.564, 3.008], [5.843, 9.781, 0.97], [3.892, 5.826, 4.983], [3.975, 7.087, 6.976], [5.95, 8.427, 6.959], [5.94, 9.866, 5.017], [0.004, 11.116, 8.88], [0.025, 1.476, 11.022], [2.157, 2.971, 10.941], [2.043, 4.332, 8.992], [7.972, 11.156, 13.051], [7.918, 1.359, 14.862], [2.037, 2.801, 14.915], [2.07, 4.343, 12.887], [7.98, 5.565, 8.84], [0.002, 7.131, 10.923], [2.147, 8.598, 10.951], [2.151, 9.807, 8.921], [0.141, 5.687, 13.069], [0.024, 7.11, 14.964], [2.043, 8.459, 14.941], [2.043, 9.893, 12.989], [3.991, 11.273, 8.945], [3.962, 1.375, 10.921], [5.826, 2.843, 10.792], [5.941, 4.246, 8.883], [4.008, 0.001, 12.954], [4.068, 1.288, 14.951], [5.96, 2.686, 15.034], [5.954, 4.259, 12.968], [3.999, 5.707, 8.931], [3.978, 7.098, 10.93], [5.831, 8.564, 10.969], [5.843, 9.781, 8.932], [3.892, 5.826, 12.944], [3.975, 7.087, 14.938], [5.95, 8.427, 14.921], [5.94, 9.866, 12.978], [0.0, 0.0, 16.922], [0.0, 1.413, 18.92], [1.998, 2.826, 18.92], [1.998, 4.238, 16.922], [0.0, 0.0, 20.918], [0.0, 1.413, 22.917], [1.998, 2.826, 22.917], [1.998, 4.238, 20.918], [0.0, 0.0, 24.915], [0.0, 1.413, 26.914], [1.998, 2.826, 26.914], [1.998, 4.238, 24.915], [0.0, 0.0, 28.912], [0.0, 1.413, 30.911], [1.998, 2.826, 30.911], [1.998, 4.238, 28.912], [0.0, 5.651, 16.922], [0.0, 7.064, 18.92], [1.998, 8.477, 18.92], [1.998, 9.889, 16.922], [0.0, 5.651, 20.918], [0.0, 7.064, 22.917], [1.998, 8.477, 22.917], [1.998, 9.889, 20.918], [0.0, 5.651, 24.915], [0.0, 7.064, 26.914], [1.998, 8.477, 26.914], [1.998, 9.889, 24.915], [0.0, 5.651, 28.912], [0.0, 7.064, 30.911], [1.998, 8.477, 30.911], [1.998, 9.889, 28.912], [3.996, 0.0, 16.922], [3.996, 1.413, 18.92], [5.994, 2.826, 18.92], [5.994, 4.238, 16.922], [3.996, 0.0, 20.918], [3.996, 1.413, 22.917], [5.994, 2.826, 22.917], [5.994, 4.238, 20.918], [3.996, 0.0, 24.915], [3.996, 1.413, 26.914], [5.994, 2.826, 26.914], [5.994, 4.238, 24.915], [3.996, 0.0, 28.912], [3.996, 1.413, 30.911], [5.994, 2.826, 30.911], [5.994, 4.238, 28.912], [3.996, 5.651, 16.922], [3.996, 7.064, 18.92], [5.994, 8.477, 18.92], [5.994, 9.889, 16.922], [3.996, 5.651, 20.918], [3.996, 7.064, 22.917], [5.994, 8.477, 22.917], [5.994, 9.889, 20.918], [3.996, 5.651, 24.915], [3.996, 7.064, 26.914], [5.994, 8.477, 26.914], [5.994, 9.889, 24.915], [3.996, 5.651, 28.912], [3.996, 7.064, 30.911], [5.994, 8.477, 30.911], [5.994, 9.889, 28.912]]}, "superlattice_after_relaxing": {"cell_A": [[7.992, 0.0, 0.0], [0.0, 11.302, 0.0], [0.0, 0.0, 31.91]], "symbols": ["In", "Sb", "Al", "P", "Al", "P", "In", "P", "Al", "Sb", "Al", "P", "Al", "P", "Al", "P", "Al", "P", "Al", "P", "Al", "P", "Al", "Sb", "Al", "P", "Al", "P", "Al", "P", "Al", "P", "In", "Sb", "Al", "P", "Al", "P", "In", "P", "Al", "Sb", "Al", "P", "Al", "P", "Al", "P", "Al", "P", "Al", "P", "Al", "P", "Al", "Sb", "Al", "P", "Al", "P", "Al", "P", "Al", "P", "Ge", "Ge", "Ge", "Ge", "Ge", "Ge", "Ge", "Ge", "Ge", "Ge", "Ge", "Ge", "Ge", "Ge", "Ge", "Ge", "Ge", "Ge", "Ge", "Ge", "Ge", "Ge", "Ge", "Ge", "Ge", "Ge", "Ge", "Ge", "Ge", "Ge", "Ge", "Ge", "Ge", "Ge", "Ge", "Ge", "Ge", "Ge", "Ge", "Ge", "Ge", "Ge", "Ge", "Ge", "Ge", "Ge", "Ge", "Ge", "Ge", "Ge", "Ge", "Ge", "Ge", "Ge", "Ge", "Ge", "Ge", "Ge", "Ge", "Ge", "Ge", "Ge", "Ge", "Ge"], "positions_A": [[0.007, 11.124, 0.859], [0.026, 1.367, 3.099], [2.152, 2.851, 2.985], [2.051, 4.187, 1.003], [7.969, 11.056, 5.125], [7.916, 1.264, 6.934], [2.032, 2.71, 6.933], [2.065, 4.262, 4.908], [7.991, 5.432, 0.923], [0.01, 7.048, 2.969], [2.143, 8.523, 2.995], [2.138, 9.778, 0.98], [0.138, 5.606, 5.117], [0.023, 7.015, 7.019], [2.038, 8.364, 6.983], [2.039, 9.799, 5.041], [3.983, 11.26, 1.02], [3.954, 1.275, 3.031], [5.825, 2.71, 2.831], [5.935, 4.181, 0.964], [4.009, -0.105, 5.032], [4.069, 1.203, 7.004], [5.962, 2.599, 7.06], [5.954, 4.174, 4.985], [3.989, 5.621, 1.043], [3.967, 7.022, 3.017], [5.832, 8.474, 3.011], [5.851, 9.783, 1.02], [3.888, 5.739, 5.012], [3.974, 6.996, 7.001], [5.952, 8.33, 6.961], [5.942, 9.764, 5.026], [0.002, 11.042, 8.935], [0.02, 1.401, 11.095], [2.16, 2.88, 10.92], [2.039, 4.234, 8.973], [7.978, 11.025, 13.088], [7.94, 1.188, 14.955], [2.009, 2.731, 14.908], [2.081, 4.243, 12.856], [7.98, 5.469, 8.852], [0.001, 7.027, 10.945], [2.151, 8.487, 10.917], [2.146, 9.721, 8.912], [0.146, 5.554, 13.079], [0.028, 7.05, 14.922], [2.009, 8.434, 14.892], [2.054, 9.8, 12.921], [3.992, 11.181, 8.95], [3.963, 1.291, 10.914], [5.822, 2.761, 10.788], [5.944, 4.152, 8.874], [4.008, -0.092, 12.933], [4.059, 1.217, 14.919], [5.997, 2.553, 15.03], [5.944, 4.156, 12.98], [3.999, 5.602, 8.939], [3.983, 6.991, 10.932], [5.83, 8.46, 10.931], [5.846, 9.695, 8.917], [3.888, 5.739, 12.962], [3.972, 7.075, 14.926], [5.985, 8.385, 14.854], [5.935, 9.779, 12.907], [-0.008, 0.003, 16.978], [-0.008, 1.531, 18.895], [2.001, 2.941, 18.924], [1.989, 4.349, 16.929], [0.005, 0.105, 20.888], [0.002, 1.512, 22.889], [2.0, 2.925, 22.937], [2.001, 4.326, 20.936], [0.001, 0.096, 24.876], [0.001, 1.505, 26.862], [1.995, 2.924, 26.938], [2.001, 4.342, 24.935], [0.002, 0.13, 28.869], [-0.006, 1.54, 30.849], [2.034, 2.902, 30.904], [1.995, 4.366, 28.928], [-0.022, 5.74, 16.916], [-0.011, 7.168, 18.911], [2.002, 8.563, 18.913], [1.986, 9.901, 16.876], [0.002, 5.739, 20.901], [0.001, 7.163, 22.895], [2.0, 8.579, 22.919], [2.001, 9.983, 20.91], [-0.001, 5.754, 24.898], [0.001, 7.174, 26.889], [1.994, 8.591, 26.937], [1.999, 9.99, 24.923], [-0.002, 5.793, 28.895], [-0.006, 7.073, 30.977], [2.025, 8.475, 30.917], [1.99, 9.992, 28.962], [4.004, -0.022, 16.931], [4.006, 1.52, 18.865], [5.993, 2.962, 18.929], [6.008, 4.245, 16.849], [3.993, 0.109, 20.883], [3.994, 1.509, 22.9], [5.993, 2.921, 22.931], [5.992, 4.333, 20.941], [3.996, 0.102, 24.906], [3.994, 1.506, 26.915], [5.996, 2.92, 26.924], [5.991, 4.339, 24.927], [3.994, 0.104, 28.927], [4.001, 1.452, 30.964], [5.956, 2.913, 30.866], [5.996, 4.368, 28.9], [4.021, 5.711, 16.891], [4.009, 7.157, 18.888], [5.992, 8.582, 18.93], [6.006, 9.864, 16.859], [3.996, 5.742, 20.893], [3.996, 7.163, 22.892], [5.993, 8.579, 22.921], [5.992, 9.998, 20.922], [3.997, 5.762, 24.902], [3.995, 7.183, 26.898], [5.997, 8.59, 26.944], [5.993, 9.99, 24.929], [3.996, 5.764, 28.881], [4.0, 7.052, 30.945], [5.964, 8.494, 30.935], [6.001, 9.997, 28.968]]}, "run_times": ["r²SCAN+rVV10 relaxation of a strained layer in VASP, 2 runs (4 to 32 atoms): 121 to 1,765 s each on 16 vCPUs (AMD EPYC).", "r²SCAN and HSE06 levels of a strained layer in VASP, 2 runs (4 to 32 atoms): 413 to 420 s each on 16 vCPUs (AMD EPYC).", "r²SCAN levels of a strained layer, without and with spin–orbit coupling, in VASP, 2 runs (4 to 32 atoms): 45 to 397 s each on 16 vCPUs (AMD EPYC).", "r²SCAN relaxation of the superlattice in VASP (128 atoms): 919 s on 60 vCPUs (AMD EPYC)."]}